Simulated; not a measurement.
{"formula": "C10H8Cl4N2Zn", "space_group": "P-1", "property": "orbital make-up of the electronic states", "method": {"name": "r²SCAN+rVV10, with Löwdin's projections of the states", "program": "our DFT code", "known_error": "In our tests on 61 crystals, our DFT code and VASP agreed within 0.05 eV on a centre and 1 point on a share nine times in ten, but another choice of orbitals often changes a share by 10 to 60% of itself, and typically moves a centre by 0.1 eV, or by 0.3 for an early metal's d and 0.7 for a metal's p."}, "notes": ["Our DFT code projects the states on free atoms' orbitals, made orthogonal by Löwdin's method, and our own script averages over energy, so counts and shares are approximate.", "A shell's centre is the mean energy of the middle 80% of its filled states, over all its element's atoms, and its marks are the means around their 10% and 90% points. Its count includes its share of the bonds, so a formally empty shell has one too.", "What a shell has below the lowest energy that is counted, as in the 2s bands of N, O and F, is left out, so its count can be short.", "In our tests against measurement (in arXiv:1505.05245 and arXiv:2007.11150), r²SCAN put the d states of Zn and Cd 1.6 to 3.2 eV too high.", "Energies are from the valence-band top, and states are counted down to −12 eV, or −17 for Zn 3d. A shell may have gaps between its marks, so its centre is a mean and needn't be a level. Weight in a distant band can pull a mark far out, and the centre too.", "The shares of the highest filled and the lowest empty state are means over any states that are degenerate with them. Those within 0.3 eV can differ, since a flatter band nearby can outweigh that state.", "The rest of the states lies in shells that aren't named, such as most elements' outer s, or in no orbital, as between the atoms. Most metals' empty p shells aren't projected on, so their neighbours' counts and shares take in part of that weight.", "The remaining notes are on the crystal's structure and ground state.", "In a crystal of molecules, the gap in r²SCAN+rVV10 was typically 35 to 45% narrower than by G₀W₀ in our tests."], "values": {"filled_shells": {"N 2p": {"electrons_per_atom": 3.6, "centre_eV": -4.35, "lower_mark_eV": -9.2, "upper_mark_eV": -1.0}, "H 1s": {"electrons_per_atom": 0.7, "centre_eV": -5.62, "lower_mark_eV": -9.7, "upper_mark_eV": -3.1}, "Zn 3d": {"electrons_per_atom": 10.0, "centre_eV": -4.54, "lower_mark_eV": -5.3, "upper_mark_eV": -2.9}, "C 2p": {"electrons_per_atom": 2.8, "centre_eV": -4.8, "lower_mark_eV": -9.6, "upper_mark_eV": -0.9}, "Cl 3p": {"electrons_per_atom": 5.4, "centre_eV": -1.57, "lower_mark_eV": -4.9, "upper_mark_eV": -0.3}}, "shares_within_0.3_eV_of_the_valence_band_top_percent": {"Cl 3p": 64, "C 2p": 28, "N 2p": 4, "Zn 3d": 3, "the rest": 1}, "shares_within_0.3_eV_of_the_conduction_band_bottom_percent": {"C 2p": 69, "N 2p": 24, "Cl 3p": 1, "the rest": 6}, "shares_of_the_highest_filled_state_percent": {"C 2p": 59, "Cl 3p": 38, "N 2p": 1, "Zn 3d": 1, "the rest": 1}, "shares_of_the_lowest_empty_state_percent": {"C 2p": 68, "N 2p": 23, "Cl 3p": 2, "the rest": 7}}, "structure": {"cell": {"a": 7.224, "b": 7.682, "c": 12.985, "alpha": 84.97, "beta": 89.82, "gamma": 62.26}, "sites": [["N", "2i", 0.0651, 0.2217, 0.0893], ["N", "2i", 0.1431, 0.9869, 0.3192], ["H", "2i", 0.0693, 0.735, 0.2018], ["H", "2i", 0.157, 0.5257, 0.4702], ["H", "2i", 0.1727, 0.8636, 0.6512], ["H", "2i", 0.2407, 0.722, 0.8839], ["H", "2i", 0.2907, 0.1815, 0.8598], ["H", "2i", 0.3631, 0.1647, 0.051], ["H", "2i", 0.4596, 0.8195, 0.299], ["H", "2i", 0.4802, 0.513, 0.3905], ["Zn", "2i", 0.1335, 0.233, 0.2418], ["C", "2i", 0.029, 0.7525, 0.12], ["C", "2i", 0.0292, 0.1675, 0.5844], ["C", "2i", 0.0313, 0.0039, 0.6398], ["C", "2i", 0.1266, 0.7425, 0.9424], ["C", "2i", 0.1545, 0.6545, 0.4277], ["C", "2i", 0.1705, 0.204, 0.9147], ["C", "2i", 0.1771, 0.7293, 0.0468], ["C", "2i", 0.2117, 0.1931, 0.0197], ["C", "2i", 0.3227, 0.8174, 0.3318], ["C", "2i", 0.3333, 0.6481, 0.3846], ["Cl", "2i", 0.1477, 0.5179, 0.7031], ["Cl", "2i", 0.256, 0.1444, 0.5297], ["Cl", "2i", 0.4251, 0.6822, 0.0857], ["Cl", "2i", 0.4477, 0.2164, 0.2417]], "relaxed_in": "r²SCAN+rVV10", "starting_structure": "a measured one from the Crystallography Open Database"}, "ground_state": {"method": "r²SCAN+rVV10", "program": "our DFT code", "energy_above_hull_meV_per_atom": 294, "magnetic_order": "none"}, "run_times": {"this_property": ["Our DFT code, r²SCAN+rVV10 single point with density of states (50 atoms, 48 k-points, 360-point k-mesh for the density of states): 1.9 min on 16 vCPUs (AMD EPYC)."]}}